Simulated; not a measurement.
{"material": "amorphous La₀.₉Be₀.₁O₁.₄₅ on 4H-SiC", "family": "amorphous insulators on GaN and silicon carbide", "design": {"channel": "4H-SiC", "host": "La", "guest": "Be", "share": 0.1, "nitrogen": 0}, "what": "one periodic stack of amorphous La₀.₉Be₀.₁O₁.₄₅ and 4H-SiC(0001), with two interfaces", "formula": "Be4La32C120H24O64Si120", "method": "Quenched from the melt with the learned potential PET-MAD, and partly relaxed in r²SCAN with the channel's inner planes held. The barriers use this stack's line-up, HSE06 edges for the channel, and dielectric-dependent PBE0 edges for the vibrating glass. The channel is two mirrored halves, whose backs are capped with hydrogen and face each other across a gap.", "check_against_measurements": {"summary": "Barriers for holes were compared with 18 photoemission values from three groups, mostly of simple oxides on GaN. A change of insulator within one group's values was 0.63 eV off, against 1.03 eV for predicting no change, but among the metal oxides alone it was hardly better than predicting no change. Barriers for electrons failed the same check (1.6 eV off, no better than no change), and oxynitrides, the interface's own dipole and the other properties are unchecked.", "properties": {"barrier for holes": {"bar": "missed, with an error in a change of 0.63 eV, where 0.5 was allowed and predicting no change gives 1.03", "least_change_taken_as_resolved": "0.65 eV"}}, "failed": {"barrier for electrons": "an error in a change of 1.63 eV, against a bar of 0.50 and 1.60 for predicting no change"}}, "known_limit": "Against 12 measured cases on GaN and SiC, ten of this method's conduction edges were within about 0.8 eV, as often high as low. MgO's was about 3 eV too low, and that of an oxide of Al and Ti 1.5 eV too high. So a change in the barrier for electrons between insulators was no better than predicting none.", "caveats": ["By our own rule, a cell is partly crystallised if its cations' strongest Bragg peak is over half a perfect crystal's. Glassy ones have 0.15 to 0.4 of it, and some lie between.", "The hybrid's gaps of these glasses can miss those of real films by about 2 eV either way. Silica's is 9.9 eV against a measured 8.9 (Afanas'ev and Stesmans, 2000), and MgO's barriers on GaN are 2.3 eV for holes and 0.1 for electrons, against a measured 1.2 and 2.8 (Supardan and colleagues, 2019)."], "quench_ps": 13.8, "partly_crystallised": false, "strongest_bragg_peak_of_the_cations": 0.449, "barriers_ev": {"electrons": 0.627, "holes": 1.501}, "r2scan_gap_at_one_k_point_ev": 1.809, "largest_force_left_ev_angstrom": 0.06, "structure_from_learned_potential": {"lattice_angstrom": [[9.228, 5.328, 0.0], [-9.228, 5.328, 0.0], [0.0, 0.0, 46.523]], "sites_fractional": [["Si", 0.0058, 0.501, 0.591], ["Si", 0.1754, 0.8411, 0.5897], ["Si", 0.0039, 0.0027, 0.5852], ["Si", 0.1721, 0.3345, 0.5894], ["Si", 0.3384, 0.6675, 0.5916], ["Si", 0.3406, 0.1692, 0.5894], ["Si", 0.5025, 0.4974, 0.5877], ["Si", 0.6712, 0.8349, 0.591], ["Si", 0.5025, 0.0007, 0.588], ["Si", 0.67, 0.3338, 0.589], ["Si", 0.8332, 0.6621, 0.5892], ["Si", 0.8389, 0.168, 0.5918], ["C", 0.1714, 0.6699, 0.5772], ["C", 0.3374, 0.0031, 0.5744], ["C", 0.173, 0.1684, 0.5754], ["C", 0.3369, 0.5018, 0.5757], ["C", 0.5042, 0.8335, 0.5763], ["C", 0.5038, 0.3327, 0.5744], ["C", 0.6695, 0.668, 0.5758], ["C", 0.8351, 0.0015, 0.5758], ["C", 0.6722, 0.1676, 0.5763], ["C", 0.8382, 0.4994, 0.5757], ["C", 0.0025, 0.832, 0.5761], ["C", 0.0036, 0.3339, 0.5765], ["Si", 0.1676, 0.6671, 0.5359], ["Si", 0.3339, 0.0005, 0.5346], ["Si", 0.1678, 0.167, 0.5347], ["Si", 0.3336, 0.5008, 0.5352], ["Si", 0.5005, 0.8327, 0.5355], ["Si", 0.5004, 0.3328, 0.5346], ["Si", 0.667, 0.6671, 0.5352], ["Si", 0.8332, 0.0004, 0.5351], ["Si", 0.668, 0.1671, 0.5354], ["Si", 0.8343, 0.4998, 0.5352], ["Si", 0.0004, 0.833, 0.5349], ["Si", 0.0001, 0.3335, 0.5357], ["C", 0.1667, 0.5, 0.5215], ["C", 0.3333, 0.8333, 0.5215], ["C", 0.1667, 1.0, 0.5215], ["C", 0.3333, 0.3333, 0.5215], ["C", 0.5, 0.6667, 0.5215], ["C", 0.5, 0.1667, 0.5215], ["C", 0.6667, 0.5, 0.5215], ["C", 0.8333, 0.8333, 0.5215], ["C", 0.6667, 1.0, 0.5215], ["C", 0.8333, 0.3333, 0.5215], ["C", 0.0, 0.6667, 0.5215], ["C", 0.0, 0.1667, 0.5215], ["Si", 0.1667, 0.5, 0.4808], ["Si", 0.3333, 0.8333, 0.4808], ["Si", 0.1667, 1.0, 0.4808], ["Si", 0.3333, 0.3333, 0.4808], ["Si", 0.5, 0.6667, 0.4808], ["Si", 0.5, 0.1667, 0.4808], ["Si", 0.6667, 0.5, 0.4808], ["Si", 0.8333, 0.8333, 0.4808], ["Si", 0.6667, 1.0, 0.4808], ["Si", 0.8333, 0.3333, 0.4808], ["Si", 0.0, 0.6667, 0.4808], ["Si", 0.0, 0.1667, 0.4808], ["C", 0.1667, 0.6667, 0.4672], ["C", 0.3333, 0.0, 0.4672], ["C", 0.1667, 0.1667, 0.4672], ["C", 0.3333, 0.5, 0.4672], ["C", 0.5, 0.8333, 0.4672], ["C", 0.5, 0.3333, 0.4672], ["C", 0.6667, 0.6667, 0.4672], ["C", 0.8333, 0.0, 0.4672], ["C", 0.6667, 0.1667, 0.4672], ["C", 0.8333, 0.5, 0.4672], ["C", 0.0, 0.8333, 0.4672], ["C", 0.0, 0.3333, 0.4672], ["Si", 0.1667, 0.6667, 0.4267], ["Si", 0.3333, 0.0, 0.4267], ["Si", 0.1667, 0.1667, 0.4267], ["Si", 0.3333, 0.5, 0.4267], ["Si", 0.5, 0.8333, 0.4267], ["Si", 0.5, 0.3333, 0.4267], ["Si", 0.6667, 0.6667, 0.4267], ["Si", 0.8333, 0.0, 0.4267], ["Si", 0.6667, 0.1667, 0.4267], ["Si", 0.8333, 0.5, 0.4267], ["Si", 0.0, 0.8333, 0.4267], ["Si", 0.0, 0.3333, 0.4267], ["C", 1.0, 0.5, 0.4133], ["C", 0.1667, 0.8333, 0.4133], ["C", 0.0, 0.0, 0.4133], ["C", 0.1667, 0.3333, 0.4133], ["C", 0.3333, 0.6667, 0.4133], ["C", 0.3333, 0.1667, 0.4133], ["C", 0.5, 0.5, 0.4133], ["C", 0.6667, 0.8333, 0.4133], ["C", 0.5, 1.0, 0.4133], ["C", 0.6667, 0.3333, 0.4133], ["C", 0.8333, 0.6667, 0.4133], ["C", 0.8333, 0.1667, 0.4133], ["Si", 1.0, 0.5, 0.3726], ["Si", 0.1667, 0.8333, 0.3726], ["Si", 0.0, 0.0, 0.3726], ["Si", 0.1667, 0.3333, 0.3726], ["Si", 0.3333, 0.6667, 0.3726], ["Si", 0.3333, 0.1667, 0.3726], ["Si", 0.5, 0.5, 0.3726], ["Si", 0.6667, 0.8333, 0.3726], ["Si", 0.5, 1.0, 0.3726], ["Si", 0.6667, 0.3333, 0.3726], ["Si", 0.8333, 0.6667, 0.3726], ["Si", 0.8333, 0.1667, 0.3726], ["C", 0.1667, 0.6667, 0.359], ["C", 0.3333, 0.0, 0.359], ["C", 0.1667, 0.1667, 0.359], ["C", 0.3333, 0.5, 0.359], ["C", 0.5, 0.8333, 0.359], ["C", 0.5, 0.3333, 0.359], ["C", 0.6667, 0.6667, 0.359], ["C", 0.8333, 0.0, 0.359], ["C", 0.6667, 0.1667, 0.359], ["C", 0.8333, 0.5, 0.359], ["C", 0.0, 0.8333, 0.359], ["C", 0.0, 0.3333, 0.359], ["H", 0.1667, 0.6667, 0.336], ["H", 0.3333, 0.0, 0.336], ["H", 0.1667, 0.1667, 0.336], ["H", 0.3333, 0.5, 0.336], ["H", 0.5, 0.8333, 0.336], ["H", 0.5, 0.3333, 0.336], ["H", 0.6667, 0.6667, 0.336], ["H", 0.8333, 0.0, 0.336], ["H", 0.6667, 0.1667, 0.336], ["H", 0.8333, 0.5, 0.336], ["H", 0.0, 0.8333, 0.336], ["H", 0.0, 0.3333, 0.336], ["Si", 0.9915, 0.4964, 0.9995], ["Si", 0.1629, 0.8304, 0.9968], ["Si", 0.9995, 0.9979, 0.9995], ["Si", 0.167, 0.338, 0.9984], ["Si", 0.3304, 0.6669, 0.0009], ["Si", 0.3321, 0.1685, 0.9971], ["Si", 0.4985, 0.51, 0.002], ["Si", 0.668, 0.8355, 0.0046], ["Si", 0.5023, 0.0031, 0.9969], ["Si", 0.6626, 0.3371, 0.0008], ["Si", 0.8287, 0.6664, 0.0006], ["Si", 0.8355, 0.1671, 0.9994], ["C", 0.1618, 0.6656, 0.0126], ["C", 0.3325, 0.9998, 0.0108], ["C", 0.166, 0.1684, 0.012], ["C", 0.3294, 0.5015, 0.0146], ["C", 0.4986, 0.8364, 0.0134], ["C", 0.4954, 0.3363, 0.0132], ["C", 0.6671, 0.6693, 0.0158], ["C", 0.8358, 0.0027, 0.0141], ["C", 0.6668, 0.1683, 0.0123], ["C", 0.8297, 0.5008, 0.0142], ["C", 0.9998, 0.8323, 0.013], ["C", 0.9992, 0.3339, 0.0132], ["Si", 0.1654, 0.6667, 0.0535], ["Si", 0.333, 0.9998, 0.0527], ["Si", 0.167, 0.1672, 0.0532], ["Si", 0.3319, 0.4996, 0.0545], ["Si", 0.4999, 0.8343, 0.0542], ["Si", 0.4985, 0.3333, 0.0538], ["Si", 0.667, 0.6671, 0.0554], ["Si", 0.8341, 0.0006, 0.0545], ["Si", 0.6665, 0.1667, 0.0535], ["Si", 0.833, 0.5001, 0.0543], ["Si", 0.0008, 0.8333, 0.0537], ["Si", 0.0001, 0.3335, 0.0537], ["C", 0.1667, 0.5, 0.0675], ["C", 0.3333, 0.8333, 0.0675], ["C", 0.1667, 1.0, 0.0675], ["C", 0.3333, 0.3333, 0.0675], ["C", 0.5, 0.6667, 0.0675], ["C", 0.5, 0.1667, 0.0675], ["C", 0.6667, 0.5, 0.0675], ["C", 0.8333, 0.8333, 0.0675], ["C", 0.6667, 1.0, 0.0675], ["C", 0.8333, 0.3333, 0.0675], ["C", 0.0, 0.6667, 0.0675], ["C", 0.0, 0.1667, 0.0675], ["Si", 0.1667, 0.5, 0.1082], ["Si", 0.3333, 0.8333, 0.1082], ["Si", 0.1667, 1.0, 0.1082], ["Si", 0.3333, 0.3333, 0.1082], ["Si", 0.5, 0.6667, 0.1082], ["Si", 0.5, 0.1667, 0.1082], ["Si", 0.6667, 0.5, 0.1082], ["Si", 0.8333, 0.8333, 0.1082], ["Si", 0.6667, 1.0, 0.1082], ["Si", 0.8333, 0.3333, 0.1082], ["Si", 0.0, 0.6667, 0.1082], ["Si", 0.0, 0.1667, 0.1082], ["C", 0.1667, 0.6667, 0.1218], ["C", 0.3333, 0.0, 0.1218], ["C", 0.1667, 0.1667, 0.1218], ["C", 0.3333, 0.5, 0.1218], ["C", 0.5, 0.8333, 0.1218], ["C", 0.5, 0.3333, 0.1218], ["C", 0.6667, 0.6667, 0.1218], ["C", 0.8333, 0.0, 0.1218], ["C", 0.6667, 0.1667, 0.1218], ["C", 0.8333, 0.5, 0.1218], ["C", 0.0, 0.8333, 0.1218], ["C", 0.0, 0.3333, 0.1218], ["Si", 0.1667, 0.6667, 0.1624], ["Si", 0.3333, 0.0, 0.1624], ["Si", 0.1667, 0.1667, 0.1624], ["Si", 0.3333, 0.5, 0.1624], ["Si", 0.5, 0.8333, 0.1624], ["Si", 0.5, 0.3333, 0.1624], ["Si", 0.6667, 0.6667, 0.1624], ["Si", 0.8333, 0.0, 0.1624], ["Si", 0.6667, 0.1667, 0.1624], ["Si", 0.8333, 0.5, 0.1624], ["Si", 0.0, 0.8333, 0.1624], ["Si", 0.0, 0.3333, 0.1624], ["C", 1.0, 0.5, 0.1758], ["C", 0.1667, 0.8333, 0.1758], ["C", 0.0, 0.0, 0.1758], ["C", 0.1667, 0.3333, 0.1758], ["C", 0.3333, 0.6667, 0.1758], ["C", 0.3333, 0.1667, 0.1758], ["C", 0.5, 0.5, 0.1758], ["C", 0.6667, 0.8333, 0.1758], ["C", 0.5, 1.0, 0.1758], ["C", 0.6667, 0.3333, 0.1758], ["C", 0.8333, 0.6667, 0.1758], ["C", 0.8333, 0.1667, 0.1758], ["Si", 1.0, 0.5, 0.2165], ["Si", 0.1667, 0.8333, 0.2165], ["Si", 0.0, 0.0, 0.2165], ["Si", 0.1667, 0.3333, 0.2165], ["Si", 0.3333, 0.6667, 0.2165], ["Si", 0.3333, 0.1667, 0.2165], ["Si", 0.5, 0.5, 0.2165], ["Si", 0.6667, 0.8333, 0.2165], ["Si", 0.5, 1.0, 0.2165], ["Si", 0.6667, 0.3333, 0.2165], ["Si", 0.8333, 0.6667, 0.2165], ["Si", 0.8333, 0.1667, 0.2165], ["C", 0.1667, 0.6667, 0.23], ["C", 0.3333, 0.0, 0.23], ["C", 0.1667, 0.1667, 0.23], ["C", 0.3333, 0.5, 0.23], ["C", 0.5, 0.8333, 0.23], ["C", 0.5, 0.3333, 0.23], ["C", 0.6667, 0.6667, 0.23], ["C", 0.8333, 0.0, 0.23], ["C", 0.6667, 0.1667, 0.23], ["C", 0.8333, 0.5, 0.23], ["C", 0.0, 0.8333, 0.23], ["C", 0.0, 0.3333, 0.23], ["H", 0.1667, 0.6667, 0.253], ["H", 0.3333, 0.0, 0.253], ["H", 0.1667, 0.1667, 0.253], ["H", 0.3333, 0.5, 0.253], ["H", 0.5, 0.8333, 0.253], ["H", 0.5, 0.3333, 0.253], ["H", 0.6667, 0.6667, 0.253], ["H", 0.8333, 0.0, 0.253], ["H", 0.6667, 0.1667, 0.253], ["H", 0.8333, 0.5, 0.253], ["H", 0.0, 0.8333, 0.253], ["H", 0.0, 0.3333, 0.253], ["La", 0.446, 0.6366, 0.8684], ["O", 0.6658, 0.1531, 0.7658], ["O", 0.2867, 0.9593, 0.8679], ["La", 0.1713, 0.1015, 0.861], ["La", 0.2608, 0.6745, 0.7938], ["La", 0.6331, 0.0319, 0.6636], ["La", 0.497, 0.5055, 0.7933], ["O", 0.1937, 0.8758, 0.6244], ["O", 0.9785, 0.3544, 0.9079], ["O", 0.7953, 0.2702, 0.6815], ["O", 0.6107, 0.2183, 0.8318], ["O", 0.0695, 0.0918, 0.6799], ["O", 0.0347, 0.6739, 0.8992], ["O", 0.7559, 0.4821, 0.908], ["O", 0.0576, 0.2762, 0.7342], ["O", 0.5324, 0.5974, 0.909], ["La", 0.5303, 0.6435, 0.6602], ["La", 0.6155, 0.3828, 0.8652], ["O", 0.8431, 0.1591, 0.9644], ["O", 0.5058, 0.5465, 0.968], ["O", 0.5403, 0.6334, 0.745], ["La", 0.5071, 0.3984, 0.9351], ["O", 0.8092, 0.6637, 0.9662], ["La", 0.9545, 0.8815, 0.6489], ["O", 0.6545, 0.3434, 0.966], ["Be", 0.7907, 0.9728, 0.8841], ["La", 0.7984, 0.3603, 0.8001], ["O", 0.8823, 0.7198, 0.7401], ["La", 0.9279, 0.9468, 0.7194], ["O", 0.8401, 0.1607, 0.6267], ["La", 0.4186, 0.145, 0.7686], ["O", 0.9357, 0.0909, 0.8689], ["O", 0.5686, 0.545, 0.8416], ["O", 0.2446, 0.3487, 0.8717], ["La", 0.8403, 0.2595, 0.7278], ["La", 0.6642, 0.5419, 0.7239], ["O", 0.7615, 0.7679, 0.6862], ["O", 0.7527, 0.0277, 0.7154], ["La", 0.5922, 0.8819, 0.753], ["O", 0.6652, 0.3431, 0.624], ["O", 0.3446, 0.7625, 0.7485], ["Be", 0.8943, 0.5333, 0.8907], ["O", 0.4636, 0.7928, 0.6838], ["La", 0.0877, 0.7373, 0.8487], ["La", 0.2397, 0.7505, 0.665], ["La", 0.1125, 0.2149, 0.7778], ["O", 0.0083, 0.6069, 0.8], ["O", 0.3352, 0.2575, 0.8], ["La", 0.7527, 0.2658, 0.933], ["O", 0.9911, 0.988, 0.9647], ["O", 0.8332, 0.6581, 0.6241], ["O", 0.5147, 0.0019, 0.9615], ["O", 0.487, 0.0026, 0.6228], ["La", 0.3433, 0.2195, 0.6856], ["O", 0.0105, 0.5003, 0.6261], ["O", 0.8009, 0.933, 0.9154], ["O", 0.161, 0.0348, 0.7549], ["O", 0.5225, 0.205, 0.9044], ["La", 0.1568, 0.5811, 0.9321], ["O", 0.0944, 0.518, 0.6905], ["La", 0.8079, 0.9668, 0.8222], ["O", 0.9421, 0.2322, 0.8132], ["La", 0.9343, 0.7948, 0.9295], ["La", 0.0133, 0.8219, 0.7799], ["O", 0.507, 0.4807, 0.6223], ["O", 0.3824, 0.7801, 0.9095], ["La", 0.274, 0.5331, 0.7244], ["Be", 0.5654, 0.3923, 0.6383], ["O", 0.8634, 0.9543, 0.7739], ["O", 0.0196, 0.7464, 0.674], ["O", 0.9958, 0.902, 0.8301], ["La", 0.3343, 0.9848, 0.923], ["La", 0.0592, 0.3132, 0.6625], ["O", 0.6814, 0.841, 0.626], ["O", 0.2871, 0.9034, 0.8071], ["O", 0.2669, 0.4687, 0.7768], ["O", 0.654, 0.4317, 0.7762], ["O", 0.8758, 0.481, 0.8583], ["La", 0.4762, 0.9757, 0.8409], ["O", 0.131, 0.0255, 0.9082], ["O", 0.6521, 0.904, 0.8647], ["O", 0.9718, 0.4832, 0.9647], ["La", 0.5623, 0.7886, 0.9399], ["O", 0.1533, 0.8194, 0.9611], ["O", 0.1786, 0.326, 0.6236], ["La", 0.0386, 0.3558, 0.8587], ["O", 0.3371, 0.6738, 0.9662], ["O", 0.2259, 0.6164, 0.8468], ["Be", 0.3613, 0.0302, 0.6363], ["O", 0.3208, 0.432, 0.6853], ["O", 0.5907, 0.4272, 0.6712], ["La", 0.8577, 0.5049, 0.6612], ["O", 0.1705, 0.3495, 0.9633], ["O", 0.3546, 0.168, 0.6246], ["O", 0.5357, 0.8233, 0.8055], ["O", 0.3386, 0.1744, 0.9619], ["O", 0.384, 0.0258, 0.6699], ["La", 0.0325, 0.1638, 0.9304], ["O", 0.4579, 0.2859, 0.7292], ["O", 0.3448, 0.6675, 0.6264]]}, "structure_after_r2scan": {"lattice_angstrom": [[9.228, 5.328, 0.0], [-9.228, 5.328, 0.0], [0.0, 0.0, 46.523]], "sites_fractional": [["Si", 0.0037, 0.5001, 0.5909], ["Si", 0.1741, 0.8408, 0.5896], ["Si", 0.0022, 0.0012, 0.5808], ["Si", 0.1692, 0.3341, 0.5898], ["Si", 0.3363, 0.6658, 0.5911], ["Si", 0.3426, 0.1693, 0.5894], ["Si", 0.4994, 0.4948, 0.5872], ["Si", 0.6665, 0.8298, 0.5911], ["Si", 0.5013, 0.999, 0.5882], ["Si", 0.6679, 0.332, 0.5881], ["Si", 0.8279, 0.6576, 0.5887], ["Si", 0.8363, 0.167, 0.592], ["C", 0.1694, 0.6695, 0.5772], ["C", 0.3365, 0.0024, 0.5745], ["C", 0.1721, 0.1671, 0.576], ["C", 0.3339, 0.4996, 0.5755], ["C", 0.5027, 0.8323, 0.5763], ["C", 0.5021, 0.3315, 0.5738], ["C", 0.6664, 0.6656, 0.5755], ["C", 0.8333, 0.9992, 0.5764], ["C", 0.6704, 0.1655, 0.5761], ["C", 0.8367, 0.4978, 0.5753], ["C", 0.9999, 0.8309, 0.5764], ["C", 0.0015, 0.3325, 0.5766], ["Si", 0.1677, 0.6672, 0.536], ["Si", 0.3344, 0.0005, 0.5347], ["Si", 0.1686, 0.1676, 0.5343], ["Si", 0.333, 0.5006, 0.5353], ["Si", 0.5001, 0.8322, 0.5356], ["Si", 0.5003, 0.3324, 0.5343], ["Si", 0.6658, 0.6662, 0.5351], ["Si", 0.8321, 0.9999, 0.5347], ["Si", 0.6679, 0.1669, 0.5355], ["Si", 0.8337, 0.499, 0.5351], ["Si", 0.9998, 0.8321, 0.5344], ["Si", 0.9997, 0.3337, 0.5359], ["C", 0.1667, 0.5, 0.5215], ["C", 0.3333, 0.8333, 0.5215], ["C", 0.1667, 1.0, 0.5215], ["C", 0.3333, 0.3333, 0.5215], ["C", 0.5, 0.6667, 0.5215], ["C", 0.5, 0.1667, 0.5215], ["C", 0.6667, 0.5, 0.5215], ["C", 0.8333, 0.8333, 0.5215], ["C", 0.6667, 1.0, 0.5215], ["C", 0.8333, 0.3333, 0.5215], ["C", 0.0, 0.6667, 0.5215], ["C", 0.0, 0.1667, 0.5215], ["Si", 0.1667, 0.5, 0.4808], ["Si", 0.3333, 0.8333, 0.4808], ["Si", 0.1667, 1.0, 0.4808], ["Si", 0.3333, 0.3333, 0.4808], ["Si", 0.5, 0.6667, 0.4808], ["Si", 0.5, 0.1667, 0.4808], ["Si", 0.6667, 0.5, 0.4808], ["Si", 0.8333, 0.8333, 0.4808], ["Si", 0.6667, 1.0, 0.4808], ["Si", 0.8333, 0.3333, 0.4808], ["Si", 0.0, 0.6667, 0.4808], ["Si", 0.0, 0.1667, 0.4808], ["C", 0.1667, 0.6667, 0.4672], ["C", 0.3333, 0.0, 0.4672], ["C", 0.1667, 0.1667, 0.4672], ["C", 0.3333, 0.5, 0.4672], ["C", 0.5, 0.8333, 0.4672], ["C", 0.5, 0.3333, 0.4672], ["C", 0.6667, 0.6667, 0.4672], ["C", 0.8333, 0.0, 0.4672], ["C", 0.6667, 0.1667, 0.4672], ["C", 0.8333, 0.5, 0.4672], ["C", 0.0, 0.8333, 0.4672], ["C", 0.0, 0.3333, 0.4672], ["Si", 0.1667, 0.6667, 0.4267], ["Si", 0.3333, 0.0, 0.4267], ["Si", 0.1667, 0.1667, 0.4267], ["Si", 0.3333, 0.5, 0.4267], ["Si", 0.5, 0.8333, 0.4267], ["Si", 0.5, 0.3333, 0.4267], ["Si", 0.6667, 0.6667, 0.4267], ["Si", 0.8333, 0.0, 0.4267], ["Si", 0.6667, 0.1667, 0.4267], ["Si", 0.8333, 0.5, 0.4267], ["Si", 0.0, 0.8333, 0.4267], ["Si", 0.0, 0.3333, 0.4267], ["C", 1.0, 0.5, 0.4133], ["C", 0.1667, 0.8333, 0.4133], ["C", 0.0, 0.0, 0.4133], ["C", 0.1667, 0.3333, 0.4133], ["C", 0.3333, 0.6667, 0.4133], ["C", 0.3333, 0.1667, 0.4133], ["C", 0.5, 0.5, 0.4133], ["C", 0.6667, 0.8333, 0.4133], ["C", 0.5, 1.0, 0.4133], ["C", 0.6667, 0.3333, 0.4133], ["C", 0.8333, 0.6667, 0.4133], ["C", 0.8333, 0.1667, 0.4133], ["Si", 1.0, 0.5, 0.3726], ["Si", 0.1667, 0.8333, 0.3726], ["Si", 0.0, 0.0, 0.3726], ["Si", 0.1667, 0.3333, 0.3726], ["Si", 0.3333, 0.6667, 0.3726], ["Si", 0.3333, 0.1667, 0.3726], ["Si", 0.5, 0.5, 0.3726], ["Si", 0.6667, 0.8333, 0.3726], ["Si", 0.5, 1.0, 0.3726], ["Si", 0.6667, 0.3333, 0.3726], ["Si", 0.8333, 0.6667, 0.3726], ["Si", 0.8333, 0.1667, 0.3726], ["C", 0.1667, 0.6667, 0.359], ["C", 0.3333, 0.0, 0.359], ["C", 0.1667, 0.1667, 0.359], ["C", 0.3333, 0.5, 0.359], ["C", 0.5, 0.8333, 0.359], ["C", 0.5, 0.3333, 0.359], ["C", 0.6667, 0.6667, 0.359], ["C", 0.8333, 0.0, 0.359], ["C", 0.6667, 0.1667, 0.359], ["C", 0.8333, 0.5, 0.359], ["C", 0.0, 0.8333, 0.359], ["C", 0.0, 0.3333, 0.359], ["H", 0.1667, 0.6667, 0.336], ["H", 0.3333, 0.0, 0.336], ["H", 0.1667, 0.1667, 0.336], ["H", 0.3333, 0.5, 0.336], ["H", 0.5, 0.8333, 0.336], ["H", 0.5, 0.3333, 0.336], ["H", 0.6667, 0.6667, 0.336], ["H", 0.8333, 0.0, 0.336], ["H", 0.6667, 0.1667, 0.336], ["H", 0.8333, 0.5, 0.336], ["H", 0.0, 0.8333, 0.336], ["H", 0.0, 0.3333, 0.336], ["Si", 0.9907, 0.4956, 0.9997], ["Si", 0.162, 0.8295, 0.9969], ["Si", 0.9993, 0.9965, 0.9995], ["Si", 0.1654, 0.3359, 0.9983], ["Si", 0.327, 0.6633, 0.0009], ["Si", 0.3305, 0.167, 0.9972], ["Si", 0.4965, 0.5086, 0.0019], ["Si", 0.6671, 0.8341, 0.0096], ["Si", 0.5016, 0.0036, 0.9967], ["Si", 0.662, 0.3372, 0.0008], ["Si", 0.8294, 0.6662, 0.0009], ["Si", 0.8337, 0.1676, 0.9992], ["C", 0.1611, 0.665, 0.0128], ["C", 0.3321, 0.9989, 0.0108], ["C", 0.1646, 0.1668, 0.0121], ["C", 0.328, 0.4997, 0.0146], ["C", 0.4983, 0.8348, 0.0127], ["C", 0.4945, 0.3359, 0.0131], ["C", 0.6662, 0.6679, 0.0161], ["C", 0.8343, 0.0017, 0.0138], ["C", 0.6656, 0.168, 0.0123], ["C", 0.8293, 0.5004, 0.0143], ["C", 0.9994, 0.832, 0.0132], ["C", 0.9982, 0.3327, 0.0132], ["Si", 0.1647, 0.6659, 0.0535], ["Si", 0.333, 0.0001, 0.0525], ["Si", 0.167, 0.1668, 0.0531], ["Si", 0.331, 0.4986, 0.0544], ["Si", 0.499, 0.8338, 0.0547], ["Si", 0.498, 0.3331, 0.0537], ["Si", 0.6669, 0.6661, 0.0559], ["Si", 0.8347, 0.0012, 0.055], ["Si", 0.6663, 0.1672, 0.0534], ["Si", 0.8332, 0.5001, 0.0542], ["Si", 0.0011, 0.8331, 0.0536], ["Si", 0.9999, 0.3335, 0.0536], ["C", 0.1667, 0.5, 0.0675], ["C", 0.3333, 0.8333, 0.0675], ["C", 0.1667, 1.0, 0.0675], ["C", 0.3333, 0.3333, 0.0675], ["C", 0.5, 0.6667, 0.0675], ["C", 0.5, 0.1667, 0.0675], ["C", 0.6667, 0.5, 0.0675], ["C", 0.8333, 0.8333, 0.0675], ["C", 0.6667, 1.0, 0.0675], ["C", 0.8333, 0.3333, 0.0675], ["C", 0.0, 0.6667, 0.0675], ["C", 0.0, 0.1667, 0.0675], ["Si", 0.1667, 0.5, 0.1082], ["Si", 0.3333, 0.8333, 0.1082], ["Si", 0.1667, 1.0, 0.1082], ["Si", 0.3333, 0.3333, 0.1082], ["Si", 0.5, 0.6667, 0.1082], ["Si", 0.5, 0.1667, 0.1082], ["Si", 0.6667, 0.5, 0.1082], ["Si", 0.8333, 0.8333, 0.1082], ["Si", 0.6667, 1.0, 0.1082], ["Si", 0.8333, 0.3333, 0.1082], ["Si", 0.0, 0.6667, 0.1082], ["Si", 0.0, 0.1667, 0.1082], ["C", 0.1667, 0.6667, 0.1218], ["C", 0.3333, 0.0, 0.1218], ["C", 0.1667, 0.1667, 0.1218], ["C", 0.3333, 0.5, 0.1218], ["C", 0.5, 0.8333, 0.1218], ["C", 0.5, 0.3333, 0.1218], ["C", 0.6667, 0.6667, 0.1218], ["C", 0.8333, 0.0, 0.1218], ["C", 0.6667, 0.1667, 0.1218], ["C", 0.8333, 0.5, 0.1218], ["C", 0.0, 0.8333, 0.1218], ["C", 0.0, 0.3333, 0.1218], ["Si", 0.1667, 0.6667, 0.1624], ["Si", 0.3333, 0.0, 0.1624], ["Si", 0.1667, 0.1667, 0.1624], ["Si", 0.3333, 0.5, 0.1624], ["Si", 0.5, 0.8333, 0.1624], ["Si", 0.5, 0.3333, 0.1624], ["Si", 0.6667, 0.6667, 0.1624], ["Si", 0.8333, 0.0, 0.1624], ["Si", 0.6667, 0.1667, 0.1624], ["Si", 0.8333, 0.5, 0.1624], ["Si", 0.0, 0.8333, 0.1624], ["Si", 0.0, 0.3333, 0.1624], ["C", 1.0, 0.5, 0.1758], ["C", 0.1667, 0.8333, 0.1758], ["C", 0.0, 0.0, 0.1758], ["C", 0.1667, 0.3333, 0.1758], ["C", 0.3333, 0.6667, 0.1758], ["C", 0.3333, 0.1667, 0.1758], ["C", 0.5, 0.5, 0.1758], ["C", 0.6667, 0.8333, 0.1758], ["C", 0.5, 1.0, 0.1758], ["C", 0.6667, 0.3333, 0.1758], ["C", 0.8333, 0.6667, 0.1758], ["C", 0.8333, 0.1667, 0.1758], ["Si", 1.0, 0.5, 0.2165], ["Si", 0.1667, 0.8333, 0.2165], ["Si", 0.0, 0.0, 0.2165], ["Si", 0.1667, 0.3333, 0.2165], ["Si", 0.3333, 0.6667, 0.2165], ["Si", 0.3333, 0.1667, 0.2165], ["Si", 0.5, 0.5, 0.2165], ["Si", 0.6667, 0.8333, 0.2165], ["Si", 0.5, 1.0, 0.2165], ["Si", 0.6667, 0.3333, 0.2165], ["Si", 0.8333, 0.6667, 0.2165], ["Si", 0.8333, 0.1667, 0.2165], ["C", 0.1667, 0.6667, 0.23], ["C", 0.3333, 0.0, 0.23], ["C", 0.1667, 0.1667, 0.23], ["C", 0.3333, 0.5, 0.23], ["C", 0.5, 0.8333, 0.23], ["C", 0.5, 0.3333, 0.23], ["C", 0.6667, 0.6667, 0.23], ["C", 0.8333, 0.0, 0.23], ["C", 0.6667, 0.1667, 0.23], ["C", 0.8333, 0.5, 0.23], ["C", 0.0, 0.8333, 0.23], ["C", 0.0, 0.3333, 0.23], ["H", 0.1667, 0.6667, 0.253], ["H", 0.3333, 0.0, 0.253], ["H", 0.1667, 0.1667, 0.253], ["H", 0.3333, 0.5, 0.253], ["H", 0.5, 0.8333, 0.253], ["H", 0.5, 0.3333, 0.253], ["H", 0.6667, 0.6667, 0.253], ["H", 0.8333, 0.0, 0.253], ["H", 0.6667, 0.1667, 0.253], ["H", 0.8333, 0.5, 0.253], ["H", 0.0, 0.8333, 0.253], ["H", 0.0, 0.3333, 0.253], ["La", 0.4414, 0.6371, 0.8679], ["O", 0.6486, 0.1398, 0.7675], ["O", 0.2825, 0.9532, 0.8683], ["La", 0.1683, 0.0982, 0.8607], ["La", 0.2491, 0.6652, 0.7942], ["La", 0.6154, 0.0092, 0.6648], ["La", 0.4827, 0.4975, 0.7936], ["O", 0.1888, 0.879, 0.6242], ["O", 0.9718, 0.3491, 0.9082], ["O", 0.7706, 0.2478, 0.681], ["O", 0.5979, 0.2181, 0.8326], ["O", 0.0568, 0.0782, 0.6795], ["O", 0.0325, 0.6699, 0.8999], ["O", 0.7541, 0.4816, 0.909], ["O", 0.0281, 0.2497, 0.7334], ["O", 0.5262, 0.591, 0.9085], ["La", 0.5104, 0.6216, 0.6597], ["La", 0.6108, 0.3861, 0.8662], ["O", 0.8388, 0.1561, 0.9644], ["O", 0.5076, 0.5506, 0.9682], ["O", 0.5288, 0.6231, 0.7456], ["La", 0.4996, 0.3936, 0.9357], ["O", 0.8054, 0.664, 0.9668], ["La", 0.9312, 0.8611, 0.6503], ["O", 0.652, 0.3427, 0.9661], ["Be", 0.7854, 0.9698, 0.8852], ["La", 0.7869, 0.3538, 0.8009], ["O", 0.8713, 0.7218, 0.7409], ["La", 0.9159, 0.9481, 0.7205], ["O", 0.8351, 0.1542, 0.6268], ["La", 0.4087, 0.1395, 0.77], ["O", 0.9309, 0.0865, 0.8703], ["O", 0.5669, 0.5468, 0.8412], ["O", 0.2376, 0.3411, 0.8729], ["La", 0.8171, 0.247, 0.7275], ["La", 0.656, 0.5363, 0.7246], ["O", 0.7461, 0.7609, 0.6856], ["O", 0.7272, 0.0133, 0.7155], ["La", 0.5791, 0.8736, 0.7548], ["O", 0.6566, 0.3358, 0.6229], ["O", 0.3339, 0.7576, 0.7498], ["Be", 0.8913, 0.5288, 0.8915], ["O", 0.4281, 0.7552, 0.6854], ["La", 0.0793, 0.73, 0.8491], ["La", 0.2159, 0.7299, 0.6631], ["La", 0.0969, 0.2083, 0.7777], ["O", 0.997, 0.6001, 0.8005], ["O", 0.3186, 0.2501, 0.8009], ["La", 0.7474, 0.2635, 0.9331], ["O", 0.9874, 0.985, 0.9649], ["O", 0.8258, 0.6502, 0.6233], ["O", 0.5137, 0.9989, 0.9614], ["O", 0.4827, 0.9977, 0.6229], ["La", 0.3323, 0.203, 0.6875], ["O", 0.0066, 0.4997, 0.6261], ["O", 0.795, 0.9258, 0.9162], ["O", 0.1509, 0.0316, 0.7542], ["O", 0.5153, 0.2036, 0.9055], ["La", 0.1523, 0.5747, 0.9322], ["O", 0.0751, 0.4995, 0.6903], ["La", 0.7996, 0.9576, 0.8233], ["O", 0.9289, 0.2231, 0.8142], ["La", 0.9279, 0.7879, 0.9295], ["La", 0.0076, 0.819, 0.7801], ["O", 0.4974, 0.471, 0.6215], ["O", 0.3799, 0.7701, 0.9096], ["La", 0.2648, 0.5329, 0.7233], ["Be", 0.5305, 0.356, 0.6365], ["O", 0.8523, 0.9483, 0.7751], ["O", 0.9945, 0.7214, 0.6737], ["O", 0.9893, 0.8972, 0.8304], ["La", 0.3275, 0.9809, 0.9232], ["La", 0.0467, 0.2968, 0.6631], ["O", 0.6748, 0.832, 0.6262], ["O", 0.2778, 0.8973, 0.8072], ["O", 0.2495, 0.4605, 0.7755], ["O", 0.6431, 0.4268, 0.7766], ["O", 0.8706, 0.4765, 0.8592], ["La", 0.4692, 0.9732, 0.8406], ["O", 0.1265, 0.0194, 0.9085], ["O", 0.6456, 0.9048, 0.8661], ["O", 0.9706, 0.4824, 0.9649], ["La", 0.5537, 0.7817, 0.9392], ["O", 0.151, 0.8182, 0.9613], ["O", 0.1726, 0.3203, 0.624], ["La", 0.0321, 0.3494, 0.8591], ["O", 0.3326, 0.6717, 0.9663], ["O", 0.2175, 0.6088, 0.8473], ["Be", 0.3563, 0.0229, 0.6365], ["O", 0.3052, 0.4148, 0.6862], ["O", 0.5655, 0.4028, 0.6697], ["La", 0.832, 0.4802, 0.6594], ["O", 0.17, 0.3463, 0.9631], ["O", 0.3658, 0.1749, 0.6252], ["O", 0.5204, 0.8052, 0.8073], ["O", 0.3352, 0.1718, 0.962], ["O", 0.3723, 0.0092, 0.6699], ["La", 0.0288, 0.159, 0.9302], ["O", 0.4594, 0.2739, 0.7292], ["O", 0.341, 0.6635, 0.6259]]}, "definitions": "The barrier for holes is the channel's valence edge less the insulator's, and that for electrons is the insulator's conduction edge less the channel's. By our own rule, the glass's valence edge passes over one filled level for every 20 anions, which in oxides usually puts it 0.2 to 0.7 eV under the highest, and with nitrogen can put it further. Its conduction edge passes over up to as many empty levels that are spread over fewer than ten atoms.", "run_times": ["r²SCAN and HSE06 on the channel's crystal (8 atoms): 8 s on 16 vCPUs (Intel Xeon).", "melt, quench and vibrations of the glass with PET-MAD, 6 runs (93 atoms): 639 to 1,946 s each on 4 vCPUs (AMD EPYC, Intel Xeon).", "r²SCAN relaxation of the glass in the DFT code, 6 runs (93 atoms): 213 to 962 s each on 16 vCPUs (AMD EPYC).", "levels of the glass in the DFT code, once with HSE06 and twice with dielectric-dependent PBE0, 6 runs (93 atoms): 287 to 859 s each on 16 vCPUs (AMD EPYC, Intel Xeon).", "melt and quench of the insulator on the channel with PET-MAD, 10 runs (268 atoms): 669 to 3,653 s each on 16 vCPUs (AMD EPYC, Intel Xeon).", "r²SCAN relaxation of the stack in the DFT code, 10 runs (364 atoms): 246 to 548 s each on 16 vCPUs (AMD EPYC, Intel Xeon)."]}